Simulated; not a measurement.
{"formula": "LuNiBi", "space_group": "F-43m", "property": "electronic permittivity and Born charges", "method": {"name": "HSE06 perturbation theory, with the ions held, on the structure from r²SCAN", "program": "dft", "known_error": "In our tests of HSE06 on 19 crystals without moments, the electronic permittivity was typically 2% from the measured one, and at worst 35% too low."}, "notes": ["The indices and the reflectance, at normal incidence, hold well below the gap and above the vibrations, and the polarisability is by Clausius and Mossotti's relation.", "The structure's stability wasn't tested in HSE06.", "The values leave out spin–orbit coupling.", "The remaining notes are on the crystal's structure and ground state.", "Without spin–orbit coupling, the gap in r²SCAN of a compound of Pb, Bi or Po can be far wider than the real one, as it is in PbTe and Bi₂Te₃."], "caution": "Some of these results are doubtful; see the notes after them.", "structure": {"cell": {"a": 6.352}, "sites": [["Lu", "4a", 0, 0, 0], ["Ni", "4c", 0.25, 0.25, 0.25], ["Bi", "4b", 0.5, 0.5, 0.5]], "relaxed_in": "r²SCAN", "starting_structure": "a calculated one from the Materials Project"}, "values": {"electronic_permittivity": 18.7, "refractive_index": 4.32, "principal_refractive_indices": [4.321, 4.321, 4.321], "birefringence": 0.0, "reflectance_below_the_gap": 0.39, "electronic_polarisability_Å3_per_formula_unit": 13.1, "electronic_permittivity_tensor": [[18.7, 0, 0], [0, 18.7, 0], [0, 0, 18.7]], "born_charges_e": [{"site": "Lu", "mean": 2.44}, {"site": "Ni", "mean": -1.9}, {"site": "Bi", "mean": -0.54}]}, "ground_state": {"method": "r²SCAN", "program": "dft", "energy_above_hull_meV_per_atom": 0, "magnetic_order": "none"}, "notes_on_the_results": {"notes": ["Where the gap without exact exchange is narrow or closed, as it is here, HSE06's electronic permittivity can be far off."]}, "run_times": {"this_property": ["HSE06 single point (3 atoms, 5×5×5 k-mesh): 8 s on 16 vCPUs (AMD EPYC).", "HSE06 DFPT permittivity and Born charges with their ground state (3 atoms, 5×5×5 k-mesh, 8×8×8 non-uniform k-mesh for the field's response in a reduced basis, 3×3×3 k-mesh for the exact exchange in that response): 95 s on 16 vCPUs (AMD EPYC).", "Together these used 27 vCPU-minutes."]}}